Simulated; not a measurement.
{"formula": "NiPd12Cu6", "space_group": "R-3", "property": "magnetic ground state among collinear orders", "method": {"name": "r²SCAN", "program": "dft", "known_error": "On metals of V to Ni other than oxides and halides in our tests, it told rightly whether a magnet has a net moment or is an antiferromagnet in 82 of 96, made strong magnets' net moments 14% too large on average, and gave moments to 13 of 22 that have no magnetic order. Its competing phases and elements may have used any of our builds. Put on one zero, their energies agreed within 0.13 meV per atom in nine of ten, but about one magnetic run in fifty ended in another state."}, "notes": ["The moments are spins alone, and a site's is that within a sphere whose radius is about 0.4 of its atom's shortest bond.", "A label such as Pd1 counts that element's sites, in the structure's order.", "Moments that are too large can reverse the polarisation's sign, as they do in iron.", "In our tests r²SCAN made most magnetic metals' net moments too large, a few by over half. A weak moment can be several times too large, and even a large one may not be real."], "caution": "Some of these results are doubtful; see the notes after them.", "structure": {"cell": {"a": 11.731, "c": 6.584}, "sites": [["Ni", "3a", 0, 0, 0], ["Pd", "18f", 0.0152, 0.1408, 0.6677], ["Pd", "18f", 0.0676, 0.5609, 0.6704], ["Cu", "18f", 0.035, 0.2813, 0.3315]], "relaxed_in": "r²SCAN", "starting_structure": "a calculated one from the Alexandria database"}, "values": {"magnetic_order": "ferromagnetic", "kind_of_order_is_decided_in_this_method": false, "net_moment_μB_per_formula_unit": 2.98, "magnetisation_T": 0.13, "site_moments_μB": {"Ni": 1.23, "Pd1": 0.17, "Pd2": 0.13}, "spin_polarisation_at_fermi_level_percent": -37, "list_of_orders_from_another_structure_or_filling": [{"order": "spins opposed in none of the Ni–Ni pairs at 6.60 Å and 2/3 at 7.11 Å", "energy_meV_per_magnetic_atom": -52}, {"order": "spins opposed in all of the Ni–Ni pairs at 6.60 Å and 1/3 at 7.11 Å", "energy_meV_per_magnetic_atom": -47}, {"order": "parallel spins", "energy_meV_per_magnetic_atom": 0}, {"order": "spins opposed in all of the Ni–Ni pairs at 6.60 Å and all at 7.11 Å", "energy_meV_per_magnetic_atom": 139}]}, "ground_state": {"method": "r²SCAN", "program": "dft", "energy_above_hull_meV_per_atom": 26}, "notes_on_the_results": {"notes": ["Opposed spins lay about as low or lower in the rougher runs, and that order may not have been relaxed in the structure by which parallel spins then gained, so the kind of order isn't decided.", "By their coarse meshes of k-points, the list's energies can be several meV off.", "The polarisation is averaged over about 0.1 eV, and is negative since it favours the minority spin.", "This is the lowest state found from five collinear starts. The list's distances and energies, per Ni, are from rougher runs with fewer k-points, on the structure to which parallel spins first relaxed. With the two compared states relaxed and with the full k-points, the best other state lies 24 meV per Ni higher. The list leaves out the state without moments, which lies at +252.", "Parallel spins gain 84 meV per Ni by a distortion that changes the crystal's symmetry, to which an opposed order led, and the comparison allows for that.", "The list is from before parallel spins gained 84 meV per Ni, so its differences hold much of that gain, and aren't couplings of the spins."]}}